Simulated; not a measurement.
{"formula": "RbTi5Se8", "space_group": "C2/m", "property": "relaxed structure and formation energy", "method": {"name": "r²SCAN", "program": "dft", "known_error": "On compounds other than oxides and halides in our tests, it missed measured formation enthalpies by 0.06 eV per atom and volumes by 1.6% on average. Its competing phases and elements may have used any of our builds. Put on one zero, their energies agreed within 0.13 meV per atom in nine of ten, but about one magnetic run in fifty ended in another state."}, "notes": ["A learned potential took the relaxation's first steps, and DFT finished it. No distortion of lower symmetry was looked for, except any that an order of spins or orbitals brings, so the crystal may be unstable against one.", "The hull is built from a list of measured and predicted phases of these elements, in the same method. Most of those were relaxed by a learned potential and then loosely by DFT, which in a few left the potential's cell as it was.", "In our tests the cohesive energies of 22 transition metals missed by 0.4 eV per atom on average, and a compound carries its elements' errors in proportion.", "The states at the Fermi level are averaged over about 0.1 eV.", "A label such as Ti1 counts that element's sites, in the structure's order.", "The formation energy is relative to bcc Rb, ω-Ti (lower in r²SCAN than its usual form) and trigonal Se.", "Our list of phases has no other structure of this formula, so none was compared.", "Without a U, r²SCAN can turn an insulating sulfide or selenide with moments into a metal, as r²SCAN did GaV₄S₈ in our tests, though most such metals had no gap in HSE06 either.", "r²SCAN can give a metal moments that are too large, or that the real one lacks, and can choose the wrong order."], "caution": "Some of these results are doubtful; see the notes after them.", "values": {"formation_energy_eV_per_atom": -1.416, "energy_above_hull_meV_per_atom": 0, "cohesive_energy_eV_per_atom": 4.59, "band_gap_eV": 0.0, "states_at_fermi_level_per_eV_per_atom": 0.4, "unenhanced_sommerfeld_coefficient_mJ_per_K2_per_mol_of_atoms": 0.95, "density_g_per_cm3": 5.11, "volume_Å3_per_atom": 22.21, "magnetic_order": "antiferromagnetic", "kind_of_order_is_decided_in_this_method": false, "net_moment_μB_per_formula_unit": 0.0, "dimensions_of_bonding": 3, "is_polar": false, "nearest_neighbours_Å": {"Ti–Se": 2.51, "Rb–Se": 3.54}, "neighbours": {"Rb": "10 Se (4 at 3.54, 4 at 3.60 and 2 at 3.64 Å)", "Ti1": "6 Se (4 at 2.58 and 2 at 2.61 Å) [TiSe₆ octahedron]", "Ti2": "6 Se at 2.51 to 2.72 Å and 1 Ti at 3.19 Å [TiSe₆ octahedron, angles 83 to 96°]", "Ti3": "6 Se (1 at 2.51, 2 at 2.55 and 3 at 2.70 Å) and 3 Ti (1 at 3.19 and 2 at 3.34 Å) [TiSe₆ octahedron, angles 85 to 97°]", "Se1": "4 Ti (1 at 2.51, 2 at 2.58 and 1 at 2.70 Å) and 1 Rb at 3.64 Å", "Se2": "5 Ti (2 at 2.67, 2 at 2.70 and 1 at 2.72 Å)", "Se3": "3 Ti (1 at 2.51 and 2 at 2.55 Å) and 2 Rb at 3.60 Å", "Se4": "3 Ti (2 at 2.54 and 1 at 2.61 Å) and 2 Rb at 3.54 Å"}, "shortest_distances_of_other_pairs_Å": {"Rb–Rb": 3.66}, "lowest_mixture_of_other_formulas": [{"formula": "Rb3Ti20Se32", "space_group": "P-1", "share_of_atoms": 0.777, "formation_energy_eV_per_atom": -1.407, "structure_is_by_analogy": true}, {"formula": "RbTi12Se16", "space_group": "P-1", "share_of_atoms": 0.151, "formation_energy_eV_per_atom": -1.401, "structure_is_by_analogy": true}, {"formula": "Rb2TiSe3", "space_group": "C2/c", "share_of_atoms": 0.071, "formation_energy_eV_per_atom": -1.469, "structure_is_from": "Alexandria"}], "energy_above_that_mixture_meV_per_atom": -6}, "structure": {"cell": {"a": 19.044, "b": 3.663, "c": 9.202, "beta": 104.34}, "sites": [["Rb", "2a", 0, 0, 0], ["Ti", "2d", 0, 0.5, 0.5], ["Ti", "4i", 0.1554, 0, 0.494], ["Ti", "4i", 0.2087, 0, 0.8515], ["Se", "4i", 0.0735, 0, 0.6702], ["Se", "4i", 0.2597, 0, 0.3384], ["Se", "4i", 0.3377, 0, 0.0036], ["Se", "4i", 0.412, 0, 0.6766]], "relaxed_in": "r²SCAN", "before_relaxation": {"source": "a calculated one from the Materials Project", "space_group": "C2/m", "cell": {"a": 19.066, "b": 3.666, "c": 9.187, "beta": 104.12}, "sites": [["Rb", "2a", 0, 0, 0], ["Ti", "2d", 0, 0.5, 0.5], ["Ti", "4i", 0.1536, 0, 0.4944], ["Ti", "4i", 0.209, 0, 0.8502], ["Se", "4i", 0.0732, 0, 0.6719], ["Se", "4i", 0.2601, 0, 0.3411], ["Se", "4i", 0.3373, 0, 0.003], ["Se", "4i", 0.4122, 0, 0.6775]]}}, "notes_on_the_results": {"notes": ["Through its 6 Se, Ti1 shares edges with 6 Ti, and corners with 4 Ti (Ti–Se–Ti 132°). Through its 6 Se, Ti2 shares a face with 1 Ti, edges with 6 Ti, and corners with 4 Ti (Ti–Se–Ti 130 to 131°). Through its 6 Se, Ti3 shares a face with 1 Ti, edges with 4 Ti, and corners with 6 Ti (Ti–Se–Ti 130 to 132°). That count leaves out Rb.", "The magnetic order is undecided, since the lowest states are too close to rank with confidence."]}, "run_times": {"relaxation_and_ground_state": ["r²SCAN single point (14 atoms, 40 k-points, spin-polarised): 23 s on 4 vCPUs (AMD EPYC).", "r²SCAN single point, 23 runs: from 12 s (14 atoms, 150 k-points, light settings) to 1.8 min (28 atoms, 96 k-points, spin-polarised, light settings) on 16 vCPUs (AMD EPYC), summing to 16 min.", "r²SCAN relaxation (14 atoms, 144 k-points, spin-polarised, 12 steps): 10 min on 16 vCPUs (AMD EPYC).", "r²SCAN single point, 12 runs (spin-polarised, light settings): from 34 s to 5.9 min (both of those: 14 atoms, 150 k-points) on 16 vCPUs (AMD EPYC), summing to 36 min.", "r²SCAN single point, 2 runs (28 atoms, 96 k-points, spin-polarised, light settings): 6.2 to 6.4 min each on 32 vCPUs (AMD EPYC).", "r²SCAN single point, with its SCF unconverged, 2 runs (28 atoms, 96 k-points, spin-polarised, light settings): 6.8 to 8.4 min each on 16 vCPUs (AMD EPYC).", "r²SCAN relaxation, 2 runs (spin-polarised): 40 s (14 atoms, 144 k-points, 5 steps) and 93 s (28 atoms, 80 k-points, 7 steps) on 16 vCPUs (AMD EPYC).", "r²SCAN single point with band energies (28 atoms, 196 k-points, bands at 123 k-points, spin-polarised): 2.5 min on 16 vCPUs (AMD EPYC).", "Together these used 29 vCPU-hours."]}}